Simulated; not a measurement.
{"formula": "CsLaMnS3", "space_group": "Cmcm", "property": "orbital make-up of the electronic states", "method": {"name": "r²SCAN+rVV10, with Löwdin's projections of the states", "program": "our DFT code", "known_error": "In our tests on 61 crystals, our DFT code and VASP agreed within 0.05 eV on a centre and 1 point on a share nine times in ten, but another choice of orbitals often changes a share by 10 to 60% of itself, and typically moves a centre by 0.1 eV, or by 0.3 for an early metal's d and 0.7 for a metal's p."}, "notes": ["Our DFT code projects the states on free atoms' orbitals, made orthogonal by Löwdin's method, and our own script averages over energy, so counts and shares are approximate.", "A shell's centre is the mean energy of the middle 80% of its filled states, over all its element's atoms, and its marks are the means around their 10% and 90% points. Its count includes its share of the bonds, so a formally empty shell has one too.", "Energies are from the valence-band top, and states are counted down to −12 eV, or −17 for Cs 5p, La 5d and S 3p. A shell may have gaps between its marks, so its centre is a mean and needn't be a level. Weight in a distant band can pull a mark far out, and the centre too.", "The shares of the highest filled and the lowest empty state are means over any states that are degenerate with them. Those within 0.3 eV can differ, since a flatter band nearby can outweigh that state.", "The rest of the states lies in shells that aren't named, such as most elements' outer s, or in no orbital, as between the atoms. Most metals' empty p shells aren't projected on, so their neighbours' counts and shares take in part of that weight.", "The empty d shell of Cs isn't projected on, so the other atoms' shares take in part of that weight.", "The d shell of La is wide enough to take in part of the neighbours' states, so its weight in the filled states can be too high.", "The f shell of La is empty in the free atom, so its count is mixed in from other states, and its weight in the filled states depends much on the projection.", "r²SCAN puts the empty f levels of La too low, so their share of the lowest empty states can be too high.", "These states are calculated without spin–orbit coupling, which would split Cs 5p.", "The remaining notes are on the crystal's structure and ground state.", "Without a U, the gap in r²SCAN+rVV10 of a compound with moments on an open d shell can be several times too narrow.", "r²SCAN+rVV10 can choose the wrong magnetic order, or give one to a crystal that really has none."], "values": {"filled_shells": {"Cs 5p": {"electrons_per_atom": 6.0, "centre_eV": -7.89, "lower_mark_eV": -8.2, "upper_mark_eV": -7.7}, "La 5d": {"electrons_per_atom": 1.8, "centre_eV": null, "lower_mark_eV": null, "upper_mark_eV": -1.1}, "La 4f": {"electrons_per_atom": 0.2, "centre_eV": -1.3, "lower_mark_eV": -4.5, "upper_mark_eV": -0.4}, "Mn 3d": {"electrons_per_atom": 5.4, "centre_eV": -2.42, "lower_mark_eV": -3.5, "upper_mark_eV": -0.5}, "S 3p": {"electrons_per_atom": 4.9, "centre_eV": -2.02, "lower_mark_eV": -3.6, "upper_mark_eV": -0.6}}, "shares_within_0.3_eV_of_the_valence_band_top_percent": {"S 3p": 60, "Mn 3d": 32, "La 4f": 2, "La 5d": 2, "the rest": 4}, "shares_within_0.3_eV_of_the_conduction_band_bottom_percent": {"Mn 3d": 44, "La 5d": 35, "S 3p": 6, "La 4f": 6, "the rest": 8}, "shares_of_the_highest_filled_state_percent": {"S 3p": 65, "Mn 3d": 28, "La 4f": 3, "La 5d": 1, "the rest": 4}, "shares_of_the_lowest_empty_state_percent": {"Mn 3d": 44, "La 5d": 40, "La 4f": 5, "S 3p": 4, "the rest": 7}}, "structure": {"cell": {"a": 4.226, "b": 15.056, "c": 11.248}, "sites": [["Cs", "4c", 0, 0.2614, 0.25], ["La", "4a", 0, 0, 0], ["Mn", "4c", 0, 0.5389, 0.25], ["S", "4c", 0, 0.9523, 0.25], ["S", "8f", 0, 0.3807, 0.5698]], "relaxed_in": "r²SCAN+rVV10", "starting_structure": "a calculated one from the Open Quantum Materials Database"}, "ground_state": {"method": "r²SCAN+rVV10", "program": "our DFT code", "energy_above_hull_meV_per_atom": 33, "magnetic_order": "antiferromagnetic"}, "notes_on_the_results": {"notes": ["Part of La 5d lies far down, among the s bands, which pull its lower mark down to −11.7 eV, and can pull its centre too, which comes out at −3.40 eV, so neither is given as a value.", "The highest energy at which Cs 5p holds most of the states is −7.61 eV, and the next band begins 3.25 eV above that."]}, "run_times": {"this_property": ["Our DFT code, r²SCAN+rVV10 single point with density of states (24 atoms, 36 k-points, 280-point k-mesh for the density of states, spin-polarised): 2.2 min on 16 vCPUs (Intel Xeon)."]}}